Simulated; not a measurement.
{"formula": "Rb2Rh3S4", "space_group": "Fmmm", "property": "a calculation that gave no result", "of": {"calculation": "magnetocrystalline anisotropy", "settings": {"functional": "r2SCAN", "self-consistent": false}}, "method": {"name": "magnetocrystalline anisotropy, for the crystal as relaxed in r²SCAN", "program": "dft"}, "notes": ["The remaining notes are on the crystal's structure and ground state.", "r²SCAN can choose the wrong magnetic order, or give one to a crystal that really has none."], "caution": "The crystal's structure or ground state is in some doubt; see the notes after the results.", "structure": {"cell": {"a": 6.011, "b": 10.294, "c": 13.989}, "sites": [["Rb", "8i", 0, 0, 0.342], ["Rh", "4a", 0, 0, 0], ["Rh", "8e", 0.25, 0.25, 0], ["S", "16m", 0, 0.1669, 0.1123]], "relaxed_in": "r²SCAN", "starting_structure": "a calculated one from the Alexandria database"}, "ground_state": {"method": "r²SCAN", "program": "dft", "energy_above_hull_meV_per_atom": 0, "magnetic_order": "antiferromagnetic", "kind_of_order_is_decided_in_this_method": false}, "notes_on_the_results": {"notes": ["The anisotropy is not settled, since the spins' response to spin–orbit coupling could not be solved in second variation. Self-consistent runs, which don't need that response, weren't made.", "The remaining notes are on the crystal's structure and ground state.", "The magnetic order is undecided, since the lowest states are too close to rank with confidence.", "Calculated moments can open a gap as narrow as this crystal's in one that is really a metal, as r²SCAN's do in TaSe₂, though a real gap may also be wider.", "The ground state leaves out spin–orbit coupling, which is strong on Rh, and can change or remove the moments, and with them the order and any gap."]}, "run_times": {"this_calculation": ["r²SCAN single point with force-theorem magnetic anisotropy, stopped by an error (18 atoms, 42 k-points, spin-polarised): 28 s on 16 vCPUs (AMD EPYC).", "r²SCAN single point (18 atoms, 42 k-points, spin-polarised): 40 s on 4 vCPUs (AMD EPYC).", "pymatgen, Ewald sums of magnetic dipoles: 1 s on 4 vCPUs (Intel Xeon).", "Together these used 10 vCPU-minutes."]}}